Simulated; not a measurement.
{"series": "The residual resistivity of Pd2Si (Fe2P type) with Si on sites of Pd", "what_changes": "their number", "about": "These values are gathered from the members' own records, and the series may have further members that aren't given here. A pair of members is compared in the methods that have both. The methods disagree on it if two put it in opposite orders, each by more than any stated margin, and it's otherwise too close to tell if one is within that margin. Signs are counted likewise. A percentage is null where the mean size is within the margin. Agreement between methods doesn't show that they're right.", "quantities": [{"quantity": "the residual resistivity, in µΩ·cm", "methods_and_checks": ["The Kubo–Greenwood formula on plane-wave DFT in VASP, with our own extrapolation from an added scattering rate η to none, in three random supercells of about 200 sites, with their atoms at rest after relaxations by a learned potential and then PBEsol. The cells' scatter leaves a value unsure by several per cent or more, in all the methods alike, so close members' order is unsure. We didn't calculate whether a crystal would hold so much disorder. We compared about 680 of our results with about 3 defects for each 100 sites, in PBEsol, with the dilute limit by another method and program, which they needn't match exactly. In hosts with ample carriers, about 530 defects with no spin gave a median of 0.99 times that limit, with four fifths between 0.78 and 1.22 times, and all between 0.3 and 2.5. Another 70 weak scatterers, whose limit is under 5 µΩ·cm, gave 0.8 to 2.3 times, and 34 that were run with spin 0.2 to 1.9. In semimetals and other hosts with few carriers, 46 gave 0.1 to 3.3 times. That leaves out the cases that we call unresolved and ten whose guests lay in another place, and no larger amount was compared. The functionals share these errors, so their spread is no bound on them. This method narrowly passed its lab check on crystals. r²SCAN (or PBEsol, for three with moments) was off by a factor of 1.32 on average, where our limit for passing is 1.35, against the measured residual resistivities of 21 crystals with 2 to 26% of vacancies or solutes. It gave 0.6 to 1.3 times the measured value, but 3.5 times for one nitride whose perfect crystal is unstable. It put in the right order all ten pairs that differ only in amount, and whose measured values differ by over 20%. None had interstitials or exchanged atoms, and none was of NiAl, TiN, Ru, Mo, Rh or Ir."], "members": [{"member": "3.2 for each 100 of all its sites, which is 5% of its Pd sites", "note": "In our other runs, in r²SCAN, this crystal distorted easily beside a defect, so part of the value may come from the host's own distortion. A cell changed its shape by 5%, which a film's surroundings might not allow.", "r²SCAN": 113.0, "PBEsol": 115.0, "LDA": 114.0}, {"member": "5.8 for each 100 of all its sites, which is 9% of its Pd sites", "note": "In our other runs, in r²SCAN, this crystal distorted easily beside a defect, so part of the value may come from the host's own distortion. In the relaxation up to 11 of a cell's atoms on sites moved by over 0.6 Å, so many of its defects may have changed their form, and the name says only how they began. A cell changed its shape by 9%, which a film's surroundings might not allow. So it may no longer have the named structure.", "r²SCAN": 133.0, "PBEsol": 134.0, "LDA": 133.0}, {"member": "12.2 for each 100 of all its sites, which is 18% of its Pd sites", "note": "In our other runs, in r²SCAN, this crystal distorted easily beside a defect, so part of the value may come from the host's own distortion. In the relaxation up to 28% of a cell's atoms on sites moved by over 0.6 Å, so the lattice has partly rebuilt itself, and the name says only how it began. A cell changed its shape by 4%, which a film's surroundings might not allow.", "r²SCAN": 163.0, "PBEsol": 157.0, "LDA": 156.0}], "agreement": {"margin": 2.0, "all methods": {"on_each_member's_sign": {"agree": 3, "disagree": 0}, "on_each_pair's_order": {"agree": 3, "disagree": 0}}, "PBEsol against r²SCAN": {"on_each_member's_sign": {"agree": 3, "disagree": 0}, "on_each_pair's_order": {"agree": 3, "disagree": 0}, "mean_difference": -1.0, "mean_absolute_difference_as_percent_of_the_mean_size": 2.2, "mean_absolute_difference_in_changes_between_members_as_percent_of_their_mean_size": 16.0}, "LDA against r²SCAN": {"on_each_member's_sign": {"agree": 3, "disagree": 0}, "on_each_pair's_order": {"agree": 3, "disagree": 0}, "mean_difference": -2.0, "mean_absolute_difference_as_percent_of_the_mean_size": 2.0, "mean_absolute_difference_in_changes_between_members_as_percent_of_their_mean_size": 16.0}}}]}